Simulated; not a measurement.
{"formula": "Sr2CrPuO6", "space_group": "P-1", "property": "magnetic ground state among collinear orders", "method": {"name": "r²SCAN+U (U = 1 eV on Cr)", "program": "dft", "known_error": "On oxides and halides with a U in our tests, it told rightly whether a magnet has a net moment or is an antiferromagnet in 158 of 184, missed measured ordered moments by 0.3 μB on average, and gave an order to 10 of 11 that really have none."}, "notes": ["The moments are spins alone, and a site's is that within a sphere whose radius is about 0.4 of its atom's shortest bond.", "A label such as O1 counts that element's sites, in the structure's order.", "The values with spin–orbit coupling rest on a further run, with no atom moved and the spins started along c. All the others leave it out. A small change in an actinide's spin doesn't show that the coupling matters little.", "A partly filled 5f shell has several states in r²SCAN, and a calculation can end in one that is up to 0.1 eV per atom above the lowest, with another gap and another ranking of the magnetic orders. An order of the 5f electrons can distort a crystal far more here than it really does: in our tests it strained a cubic one by 3.5%.", "The moments on plutonium are the spins alone, without the orbital moment, which opposes the spin and is usually as large or larger. The real moments on plutonium, and their order, may be quite different, or they may vanish.", "r²SCAN puts the filled 5f levels of plutonium too high and the empty ones too low, so the real gap may be much wider than r²SCAN's, as it was by 1.5 to 2 eV in our tests of three dioxides."], "caution": "Some of these results are doubtful; see the notes after them.", "values": {"magnetic_order": "antiferromagnetic", "kind_of_order_is_decided_in_this_method": true, "net_moment_μB_per_formula_unit": 0.0, "site_moments_μB": {"Cr": [2.39, -2.39], "Pu": [2.8, -2.8], "O1": [0.06, -0.06], "O3": [0.06, -0.06]}, "with_spin_orbit": {"sizes_of_spin_moments_μB": {"Cr": 2.4, "Pu": 2.6}}, "without_it_on_the_same_k_points": {"sizes_of_spin_moments_μB": {"Cr": 2.39, "Pu": 2.8}}, "list_of_orders": [{"order": "the ground state's order (spins opposed in none of the Cr–Pu pairs at 4.02 Å, half at 4.07 Å, 2/3 of the Cr–Cr pairs at 5.74 Å and all at 5.79 Å)", "energy_meV_per_magnetic_atom": -9.5}, {"order": "spins opposed in all of the Cr–Pu pairs at 4.02 Å, half at 4.07 Å, 2/3 of the Cr–Cr pairs at 5.74 Å and all at 5.79 Å", "energy_meV_per_magnetic_atom": -2.5}, {"order": "Cr opposed to Pu (spins opposed in all of the Cr–Pu pairs at 4.02 Å, all at 4.07 Å, none of the Cr–Cr pairs at 5.74 Å and none at 5.79 Å)", "energy_meV_per_magnetic_atom": -0.3}, {"order": "parallel spins", "energy_meV_per_magnetic_atom": 0}]}, "structure": {"cell": {"a": 5.673, "b": 5.687, "c": 5.739, "alpha": 119.19, "beta": 119.56, "gamma": 90.1}, "sites": [["Sr", "2i", 0.2474, 0.7579, 0.5021], ["Cr", "1a", 0, 0, 0], ["Pu", "1e", 0.5, 0.5, 0], ["O", "2i", 0.211, 0.311, 0.0372], ["O", "2i", 0.2178, 0.2171, 0.4808], ["O", "2i", 0.294, 0.8089, 0.0015]], "relaxed_in": "r²SCAN+U (U = 1 eV on Cr)", "starting_structure": "a calculated one from the Alexandria database"}, "ground_state": {"method": "r²SCAN+U", "program": "dft", "energy_above_hull_meV_per_atom": 5}, "notes_on_the_results": {"notes": ["By their coarse meshes of k-points, the list's energies can be several meV off.", "The crystal's relaxation began in space group C2/m with 10 atoms in the primitive cell, and didn't keep that symmetry.", "Spins are parallel out to 4.02 Å, and opposed in all of the Cr–Pu pairs at 4.13 Å and in none of the Cr–Cr pairs at 5.68 Å. The spins form alternating (001) layers, 4.1 Å apart. The pairs that O bridges at over 140° are Cr–O–Pu at 4.02 Å (156 to 157°), all parallel; and Cr–O–Pu at 4.13 Å (170°), all opposed.", "This is the lowest state found from 11 collinear starts. The list's distances and energies, per Cr or Pu atom, are from rougher runs with fewer k-points, on the structure relaxed from parallel spins. With the two compared states relaxed and with the full k-points, this state lies 19.5 meV per Cr or Pu atom below parallel spins. The list leaves out further states, from +0.6 up."]}}